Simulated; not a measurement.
{"material": "amorphous B₀.₉Al₀.₁O₁.₅ on GaN", "family": "amorphous insulators on GaN and silicon carbide", "design": {"channel": "GaN", "host": "B", "guest": "Al", "share": 0.1, "nitrogen": 0}, "what": "one periodic stack of amorphous B₀.₉Al₀.₁O₁.₅ and GaN(0001), with two interfaces", "formula": "Al5Ga120B49H18N120O90", "method": "Quenched from the melt with the learned potential PET-MAD, and partly relaxed in r²SCAN with the channel's inner planes held. The barriers use this stack's line-up, HSE06 edges for the channel, and dielectric-dependent PBE0 edges for the vibrating glass. The channel is two mirrored halves, whose backs are capped with hydrogen and face each other across a gap.", "check_against_measurements": {"summary": "Barriers for holes were compared with 18 photoemission values from three groups, mostly of simple oxides on GaN. A change of insulator within one group's values was 0.63 eV off, against 1.03 eV for predicting no change, but among the metal oxides alone it was hardly better than predicting no change. Barriers for electrons failed the same check (1.6 eV off, no better than no change), and oxynitrides, the interface's own dipole and the other properties are unchecked.", "properties": {"barrier for holes": {"bar": "missed, with an error in a change of 0.63 eV, where 0.5 was allowed and predicting no change gives 1.03", "least_change_taken_as_resolved": "0.65 eV"}}, "failed": {"barrier for electrons": "an error in a change of 1.63 eV, against a bar of 0.50 and 1.60 for predicting no change"}}, "known_limit": "Against 12 measured cases on GaN and SiC, ten of this method's conduction edges were within about 0.8 eV, as often high as low. MgO's was about 3 eV too low, and that of an oxide of Al and Ti 1.5 eV too high. So a change in the barrier for electrons between insulators was no better than predicting none.", "caveats": ["By our own rule, a cell is partly crystallised if its cations' strongest Bragg peak is over half a perfect crystal's. Glassy ones have 0.15 to 0.4 of it, and some lie between.", "The hybrid's gaps of these glasses can miss those of real films by about 2 eV either way. Silica's is 9.9 eV against a measured 8.9 (Afanas'ev and Stesmans, 2000), and MgO's barriers on GaN are 2.3 eV for holes and 0.1 for electrons, against a measured 1.2 and 2.8 (Supardan and colleagues, 2019)."], "quench_ps": 13.8, "partly_crystallised": false, "strongest_bragg_peak_of_the_cations": 0.136, "barriers_ev": {"electrons": 4.577, "holes": 2.301}, "r2scan_gap_at_one_k_point_ev": 1.623, "largest_force_left_ev_angstrom": 0.236, "structure_from_learned_potential": {"lattice_angstrom": [[9.567, 5.524, 0.0], [-9.567, 5.524, 0.0], [0.0, 0.0, 50.302]], "sites_fractional": [["Ga", 0.0048, 0.5007, 0.5548], ["Ga", 0.1681, 0.8359, 0.5551], ["Ga", 0.997, 0.9958, 0.5581], ["Ga", 0.1758, 0.3322, 0.5585], ["Ga", 0.3302, 0.6558, 0.557], ["Ga", 0.334, 0.1665, 0.5556], ["Ga", 0.5045, 0.508, 0.5571], ["Ga", 0.668, 0.8306, 0.5532], ["Ga", 0.5021, 0.0045, 0.5572], ["Ga", 0.6669, 0.332, 0.5583], ["Ga", 0.8353, 0.6592, 0.5592], ["Ga", 0.8406, 0.1738, 0.5591], ["N", 0.17, 0.6716, 0.5438], ["N", 0.3363, 0.0013, 0.5437], ["N", 0.163, 0.1582, 0.5444], ["N", 0.3357, 0.4961, 0.5432], ["N", 0.4985, 0.8313, 0.5471], ["N", 0.5014, 0.3379, 0.5451], ["N", 0.6758, 0.6694, 0.5443], ["N", 0.8322, 0.0021, 0.5454], ["N", 0.6709, 0.1658, 0.5454], ["N", 0.8299, 0.4956, 0.5439], ["N", 0.9977, 0.829, 0.5456], ["N", 0.0087, 0.3324, 0.5451], ["Ga", 0.1669, 0.6672, 0.5054], ["Ga", 0.3337, 0.0005, 0.5053], ["Ga", 0.1659, 0.1657, 0.506], ["Ga", 0.3331, 0.4985, 0.5055], ["Ga", 0.4987, 0.833, 0.5061], ["Ga", 0.5008, 0.3347, 0.5062], ["Ga", 0.668, 0.6656, 0.5055], ["Ga", 0.8345, 0.0019, 0.506], ["Ga", 0.6681, 0.1674, 0.5064], ["Ga", 0.8319, 0.4995, 0.5059], ["Ga", 0.9987, 0.8323, 0.5063], ["Ga", 0.0016, 0.3326, 0.5063], ["N", 0.0, 0.5, 0.4934], ["N", 0.1667, 0.8333, 0.4934], ["N", 0.0, 0.0, 0.4934], ["N", 0.1667, 0.3333, 0.4934], ["N", 0.3333, 0.6667, 0.4934], ["N", 0.3333, 0.1667, 0.4934], ["N", 0.5, 0.5, 0.4934], ["N", 0.6667, 0.8333, 0.4934], ["N", 0.5, 0.0, 0.4934], ["N", 0.6667, 0.3333, 0.4934], ["N", 0.8333, 0.6667, 0.4934], ["N", 0.8333, 0.1667, 0.4934], ["Ga", 0.0, 0.5, 0.4545], ["Ga", 0.1667, 0.8333, 0.4545], ["Ga", 0.0, 0.0, 0.4545], ["Ga", 0.1667, 0.3333, 0.4545], ["Ga", 0.3333, 0.6667, 0.4545], ["Ga", 0.3333, 0.1667, 0.4545], ["Ga", 0.5, 0.5, 0.4545], ["Ga", 0.6667, 0.8333, 0.4545], ["Ga", 0.5, 0.0, 0.4545], ["Ga", 0.6667, 0.3333, 0.4545], ["Ga", 0.8333, 0.6667, 0.4545], ["Ga", 0.8333, 0.1667, 0.4545], ["N", 0.1667, 0.6667, 0.4418], ["N", 0.3333, 1.0, 0.4418], ["N", 0.1667, 0.1667, 0.4418], ["N", 0.3333, 0.5, 0.4418], ["N", 0.5, 0.8333, 0.4418], ["N", 0.5, 0.3333, 0.4418], ["N", 0.6667, 0.6667, 0.4418], ["N", 0.8333, 1.0, 0.4418], ["N", 0.6667, 0.1667, 0.4418], ["N", 0.8333, 0.5, 0.4418], ["N", 0.0, 0.8333, 0.4418], ["N", 1.0, 0.3333, 0.4418], ["Ga", 0.1667, 0.6667, 0.4029], ["Ga", 0.3333, 1.0, 0.4029], ["Ga", 0.1667, 0.1667, 0.4029], ["Ga", 0.3333, 0.5, 0.4029], ["Ga", 0.5, 0.8333, 0.4029], ["Ga", 0.5, 0.3333, 0.4029], ["Ga", 0.6667, 0.6667, 0.4029], ["Ga", 0.8333, 1.0, 0.4029], ["Ga", 0.6667, 0.1667, 0.4029], ["Ga", 0.8333, 0.5, 0.4029], ["Ga", 0.0, 0.8333, 0.4029], ["Ga", 1.0, 0.3333, 0.4029], ["N", 0.0, 0.5, 0.3902], ["N", 0.1667, 0.8333, 0.3902], ["N", 0.0, 0.0, 0.3902], ["N", 0.1667, 0.3333, 0.3902], ["N", 0.3333, 0.6667, 0.3902], ["N", 0.3333, 0.1667, 0.3902], ["N", 0.5, 0.5, 0.3902], ["N", 0.6667, 0.8333, 0.3902], ["N", 0.5, 0.0, 0.3902], ["N", 0.6667, 0.3333, 0.3902], ["N", 0.8333, 0.6667, 0.3902], ["N", 0.8333, 0.1667, 0.3902], ["Ga", 0.0, 0.5, 0.3513], ["Ga", 0.1667, 0.8333, 0.3513], ["Ga", 0.0, 0.0, 0.3513], ["Ga", 0.1667, 0.3333, 0.3513], ["Ga", 0.3333, 0.6667, 0.3513], ["Ga", 0.3333, 0.1667, 0.3513], ["Ga", 0.5, 0.5, 0.3513], ["Ga", 0.6667, 0.8333, 0.3513], ["Ga", 0.5, 0.0, 0.3513], ["Ga", 0.6667, 0.3333, 0.3513], ["Ga", 0.8333, 0.6667, 0.3513], ["Ga", 0.8333, 0.1667, 0.3513], ["N", 0.1667, 0.6667, 0.3385], ["N", 0.3333, 1.0, 0.3385], ["N", 0.1667, 0.1667, 0.3385], ["N", 0.3333, 0.5, 0.3385], ["N", 0.5, 0.8333, 0.3385], ["N", 0.5, 0.3333, 0.3385], ["N", 0.6667, 0.6667, 0.3385], ["N", 0.8333, 1.0, 0.3385], ["N", 0.6667, 0.1667, 0.3385], ["N", 0.8333, 0.5, 0.3385], ["N", 0.0, 0.8333, 0.3385], ["N", 1.0, 0.3333, 0.3385], ["H", 0.3333, 1.0, 0.3183], ["H", 0.1667, 0.1667, 0.3183], ["H", 0.3333, 0.5, 0.3183], ["H", 0.5, 0.8333, 0.3183], ["H", 0.6667, 0.6667, 0.3183], ["H", 0.6667, 0.1667, 0.3183], ["H", 0.8333, 0.5, 0.3183], ["H", 0.0, 0.8333, 0.3183], ["H", 1.0, 0.3333, 0.3183], ["Ga", 0.9986, 0.5022, 0.9985], ["Ga", 0.1598, 0.8329, 0.9993], ["Ga", 0.9982, 0.0013, 0.0012], ["Ga", 0.1648, 0.3352, 0.9976], ["Ga", 0.3326, 0.6634, 0.0058], ["Ga", 0.3323, 0.1693, 0.9989], ["Ga", 0.5047, 0.4983, 0.002], ["Ga", 0.6704, 0.8382, 0.0004], ["Ga", 0.5029, 0.0018, 0.9995], ["Ga", 0.6699, 0.3334, 0.0003], ["Ga", 0.8272, 0.6678, 0.0011], ["Ga", 0.8321, 0.1657, 0.9986], ["N", 0.168, 0.6703, 0.0126], ["N", 0.3299, 0.9984, 0.0108], ["N", 0.1652, 0.1699, 0.012], ["N", 0.3357, 0.498, 0.0132], ["N", 0.4991, 0.8326, 0.0123], ["N", 0.5001, 0.328, 0.0134], ["N", 0.6649, 0.6708, 0.0141], ["N", 0.8341, 0.0022, 0.0147], ["N", 0.6684, 0.166, 0.0134], ["N", 0.8353, 0.5057, 0.0129], ["N", 0.9971, 0.8336, 0.0132], ["N", 0.9995, 0.3373, 0.0112], ["Ga", 0.1652, 0.667, 0.052], ["Ga", 0.333, 0.0001, 0.0507], ["Ga", 0.1664, 0.1675, 0.0511], ["Ga", 0.3334, 0.498, 0.0522], ["Ga", 0.5018, 0.8349, 0.0519], ["Ga", 0.5003, 0.3317, 0.0517], ["Ga", 0.667, 0.668, 0.0522], ["Ga", 0.8337, 0.0008, 0.0522], ["Ga", 0.6681, 0.1669, 0.0515], ["Ga", 0.8337, 0.5007, 0.0514], ["Ga", 0.9994, 0.8335, 0.0518], ["Ga", 0.9995, 0.3333, 0.0505], ["N", 0.0, 0.5, 0.0644], ["N", 0.1667, 0.8333, 0.0644], ["N", 0.0, 0.0, 0.0644], ["N", 0.1667, 0.3333, 0.0644], ["N", 0.3333, 0.6667, 0.0644], ["N", 0.3333, 0.1667, 0.0644], ["N", 0.5, 0.5, 0.0644], ["N", 0.6667, 0.8333, 0.0644], ["N", 0.5, 0.0, 0.0644], ["N", 0.6667, 0.3333, 0.0644], ["N", 0.8333, 0.6667, 0.0644], ["N", 0.8333, 0.1667, 0.0644], ["Ga", 0.0, 0.5, 0.1033], ["Ga", 0.1667, 0.8333, 0.1033], ["Ga", 0.0, 0.0, 0.1033], ["Ga", 0.1667, 0.3333, 0.1033], ["Ga", 0.3333, 0.6667, 0.1033], ["Ga", 0.3333, 0.1667, 0.1033], ["Ga", 0.5, 0.5, 0.1033], ["Ga", 0.6667, 0.8333, 0.1033], ["Ga", 0.5, 0.0, 0.1033], ["Ga", 0.6667, 0.3333, 0.1033], ["Ga", 0.8333, 0.6667, 0.1033], ["Ga", 0.8333, 0.1667, 0.1033], ["N", 0.1667, 0.6667, 0.116], ["N", 0.3333, 1.0, 0.116], ["N", 0.1667, 0.1667, 0.116], ["N", 0.3333, 0.5, 0.116], ["N", 0.5, 0.8333, 0.116], ["N", 0.5, 0.3333, 0.116], ["N", 0.6667, 0.6667, 0.116], ["N", 0.8333, 1.0, 0.116], ["N", 0.6667, 0.1667, 0.116], ["N", 0.8333, 0.5, 0.116], ["N", 0.0, 0.8333, 0.116], ["N", 1.0, 0.3333, 0.116], ["Ga", 0.1667, 0.6667, 0.1549], ["Ga", 0.3333, 1.0, 0.1549], ["Ga", 0.1667, 0.1667, 0.1549], ["Ga", 0.3333, 0.5, 0.1549], ["Ga", 0.5, 0.8333, 0.1549], ["Ga", 0.5, 0.3333, 0.1549], ["Ga", 0.6667, 0.6667, 0.1549], ["Ga", 0.8333, 1.0, 0.1549], ["Ga", 0.6667, 0.1667, 0.1549], ["Ga", 0.8333, 0.5, 0.1549], ["Ga", 0.0, 0.8333, 0.1549], ["Ga", 1.0, 0.3333, 0.1549], ["N", 0.0, 0.5, 0.1676], ["N", 0.1667, 0.8333, 0.1676], ["N", 0.0, 0.0, 0.1676], ["N", 0.1667, 0.3333, 0.1676], ["N", 0.3333, 0.6667, 0.1676], ["N", 0.3333, 0.1667, 0.1676], ["N", 0.5, 0.5, 0.1676], ["N", 0.6667, 0.8333, 0.1676], ["N", 0.5, 0.0, 0.1676], ["N", 0.6667, 0.3333, 0.1676], ["N", 0.8333, 0.6667, 0.1676], ["N", 0.8333, 0.1667, 0.1676], ["Ga", 0.0, 0.5, 0.2065], ["Ga", 0.1667, 0.8333, 0.2065], ["Ga", 0.0, 0.0, 0.2065], ["Ga", 0.1667, 0.3333, 0.2065], ["Ga", 0.3333, 0.6667, 0.2065], ["Ga", 0.3333, 0.1667, 0.2065], ["Ga", 0.5, 0.5, 0.2065], ["Ga", 0.6667, 0.8333, 0.2065], ["Ga", 0.5, 0.0, 0.2065], ["Ga", 0.6667, 0.3333, 0.2065], ["Ga", 0.8333, 0.6667, 0.2065], ["Ga", 0.8333, 0.1667, 0.2065], ["N", 0.1667, 0.6667, 0.2193], ["N", 0.3333, 1.0, 0.2193], ["N", 0.1667, 0.1667, 0.2193], ["N", 0.3333, 0.5, 0.2193], ["N", 0.5, 0.8333, 0.2193], ["N", 0.5, 0.3333, 0.2193], ["N", 0.6667, 0.6667, 0.2193], ["N", 0.8333, 1.0, 0.2193], ["N", 0.6667, 0.1667, 0.2193], ["N", 0.8333, 0.5, 0.2193], ["N", 0.0, 0.8333, 0.2193], ["N", 1.0, 0.3333, 0.2193], ["H", 0.3333, 1.0, 0.2395], ["H", 0.1667, 0.1667, 0.2395], ["H", 0.3333, 0.5, 0.2395], ["H", 0.5, 0.8333, 0.2395], ["H", 0.6667, 0.6667, 0.2395], ["H", 0.6667, 0.1667, 0.2395], ["H", 0.8333, 0.5, 0.2395], ["H", 0.0, 0.8333, 0.2395], ["H", 1.0, 0.3333, 0.2395], ["Al", 0.3272, 0.8327, 0.7761], ["O", 0.8782, 0.9393, 0.7356], ["O", 0.4066, 0.5759, 0.6313], ["B", 0.2251, 0.5894, 0.812], ["O", 0.3551, 0.7898, 0.6057], ["O", 0.093, 0.4775, 0.8125], ["O", 0.1834, 0.29, 0.9234], ["B", 0.7984, 0.5863, 0.6197], ["B", 0.0392, 0.2831, 0.7468], ["B", 0.1837, 0.1839, 0.91], ["O", 0.6427, 0.4001, 0.8163], ["B", 0.3332, 0.5541, 0.8507], ["O", 0.4355, 0.3948, 0.6148], ["B", 0.9983, 0.1267, 0.8755], ["O", 0.9055, 0.2605, 0.7473], ["O", 0.5835, 0.2006, 0.9334], ["O", 0.7425, 0.346, 0.9673], ["Al", 0.8023, 0.642, 0.858], ["B", 0.5146, 0.53, 0.871], ["Al", 0.4166, 0.2351, 0.6937], ["B", 0.3309, 0.2895, 0.6011], ["O", 0.6316, 0.6162, 0.9284], ["O", 0.7998, 0.679, 0.9632], ["O", 0.5887, 0.2648, 0.6931], ["B", 0.1386, 0.2998, 0.8456], ["B", 0.3822, 0.0878, 0.6461], ["O", 0.2701, 0.6575, 0.7881], ["O", 0.2827, 0.1372, 0.8052], ["O", 0.2796, 0.7731, 0.6987], ["O", 0.4634, 0.6099, 0.8616], ["O", 0.9327, 0.1586, 0.6383], ["B", 0.8456, 0.0244, 0.647], ["B", 0.7699, 0.1538, 0.7483], ["B", 0.4423, 0.6917, 0.6457], ["B", 0.9549, 0.9326, 0.618], ["B", 0.5173, 0.6813, 0.7294], ["O", 0.6463, 0.793, 0.7245], ["O", 0.3171, 0.6366, 0.8325], ["O", 0.0633, 0.9138, 0.6275], ["B", 0.4898, 0.5263, 0.6903], ["O", 0.3432, 0.6845, 0.6629], ["O", 0.7469, 0.0061, 0.6653], ["O", 0.7778, 0.3231, 0.6639], ["B", 0.2554, 0.396, 0.9409], ["B", 0.5028, 0.1826, 0.6042], ["O", 0.1028, 0.9831, 0.7378], ["Al", 0.2687, 0.5835, 0.7549], ["B", 0.9644, 0.5205, 0.8772], ["B", 0.9116, 0.2319, 0.6194], ["O", 0.8768, 0.0131, 0.8822], ["O", 0.426, 0.3906, 0.6846], ["O", 0.8762, 0.5211, 0.6305], ["O", 0.1721, 0.2475, 0.8239], ["Al", 0.9413, 0.818, 0.9437], ["O", 0.4724, 0.1413, 0.7826], ["B", 0.8403, 0.9932, 0.9627], ["B", 0.2376, 0.6545, 0.6058], ["O", 0.0257, 0.5106, 0.8546], ["B", 0.0385, 0.6638, 0.9525], ["O", 0.7699, 0.4201, 0.9227], ["O", 0.5015, 0.9468, 0.7712], ["O", 0.3116, 0.1923, 0.9636], ["O", 0.3564, 0.179, 0.5936], ["O", 0.8035, 0.7824, 0.8712], ["O", 0.9502, 0.4794, 0.5882], ["B", 0.497, 0.5313, 0.9195], ["B", 0.2724, 0.8211, 0.7232], ["B", 0.6622, 0.5971, 0.9538], ["O", 0.969, 0.6546, 0.9289], ["O", 0.2441, 0.1101, 0.9192], ["O", 0.4665, 0.0299, 0.594], ["O", 0.2372, 0.5658, 0.5874], ["O", 0.1242, 0.6228, 0.6211], ["B", 0.5538, 0.4185, 0.8312], ["O", 0.2616, 0.9248, 0.792], ["B", 0.4574, 0.5296, 0.6119], ["O", 0.8468, 0.6157, 0.8263], ["O", 0.9574, 0.9665, 0.9636], ["O", 0.6078, 0.5113, 0.8538], ["B", 0.3801, 0.7866, 0.6818], ["O", 0.4152, 0.3604, 0.8279], ["B", 0.3409, 0.0658, 0.7933], ["O", 0.5501, 0.0226, 0.9647], ["O", 0.9115, 0.8689, 0.9135], ["O", 0.2317, 0.4239, 0.8572], ["B", 0.6108, 0.9034, 0.6644], ["B", 0.5499, 0.0859, 0.7718], ["B", 0.0153, 0.0376, 0.7393], ["O", 0.3344, 0.1022, 0.6686], ["O", 0.5164, 0.5994, 0.5889], ["O", 0.5652, 0.4939, 0.9687], ["O", 0.6213, 0.2873, 0.593], ["O", 0.0829, 0.7975, 0.9632], ["O", 0.447, 0.6574, 0.7523], ["O", 0.8603, 0.1881, 0.5953], ["B", 0.7, 0.32, 0.9418], ["B", 0.8645, 0.8854, 0.8897], ["O", 0.2508, 0.7353, 0.7449], ["B", 0.787, 0.4791, 0.82], ["O", 0.8738, 0.5707, 0.8792], ["O", 0.4904, 0.4712, 0.8949], ["O", 0.358, 0.0223, 0.9448], ["O", 0.2029, 0.4054, 0.9644], ["B", 0.9894, 0.4646, 0.8293], ["O", 0.2908, 0.948, 0.7281], ["O", 0.9901, 0.4863, 0.9018], ["O", 0.4963, 0.178, 0.6321], ["O", 0.2981, 0.9507, 0.6311], ["O", 0.0438, 0.5584, 0.9637], ["O", 0.9473, 0.3707, 0.6295], ["O", 0.858, 0.408, 0.819], ["O", 0.5154, 0.8979, 0.6825], ["O", 0.7316, 0.4987, 0.6768], ["O", 0.4465, 0.5832, 0.7095], ["O", 0.3843, 0.5089, 0.9335], ["B", 0.9007, 0.5196, 0.916], ["O", 0.0686, 0.177, 0.7436], ["O", 0.8277, 0.6415, 0.5955], ["O", 0.679, 0.1805, 0.7618], ["O", 0.7103, 0.8786, 0.9649], ["O", 0.6053, 0.6196, 0.6751], ["O", 0.875, 0.1288, 0.9652], ["O", 0.7089, 0.5981, 0.6363], ["O", 0.1462, 0.416, 0.7496], ["B", 0.2376, 0.039, 0.7294], ["B", 0.5001, 0.0807, 0.9477], ["B", 0.1705, 0.9107, 0.6173], ["O", 0.5694, 0.8107, 0.6435], ["O", 0.0079, 0.2198, 0.8564], ["B", 0.681, 0.5702, 0.6631], ["B", 0.9941, 0.5135, 0.613], ["B", 0.3501, 0.9118, 0.6057], ["B", 0.6926, 0.3596, 0.6792], ["B", 0.293, 0.2465, 0.8183], ["O", 0.8632, 0.9192, 0.6377], ["O", 0.2176, 0.2919, 0.5918], ["O", 0.3192, 0.1705, 0.7219], ["O", 0.9427, 0.9601, 0.5928], ["B", 0.3056, 0.1121, 0.9427], ["O", 0.1233, 0.1454, 0.8856], ["B", 0.8546, 0.398, 0.6439], ["O", 0.2013, 0.8767, 0.5927], ["O", 0.7208, 0.029, 0.7351], ["B", 0.7481, 0.9227, 0.7326]]}, "structure_after_r2scan": {"lattice_angstrom": [[9.567, 5.524, 0.0], [-9.567, 5.524, 0.0], [0.0, 0.0, 50.302]], "sites_fractional": [["Ga", 0.0045, 0.5026, 0.5558], ["Ga", 0.1682, 0.8359, 0.5558], ["Ga", 0.9969, 0.9971, 0.5592], ["Ga", 0.175, 0.333, 0.5584], ["Ga", 0.3304, 0.6579, 0.5579], ["Ga", 0.3335, 0.1685, 0.5562], ["Ga", 0.5069, 0.5134, 0.5562], ["Ga", 0.6619, 0.8235, 0.5558], ["Ga", 0.5021, 0.0065, 0.5574], ["Ga", 0.6658, 0.3332, 0.5581], ["Ga", 0.837, 0.66, 0.5594], ["Ga", 0.8384, 0.1726, 0.5591], ["N", 0.1712, 0.6727, 0.5437], ["N", 0.3359, 0.0035, 0.544], ["N", 0.1625, 0.1597, 0.5448], ["N", 0.3347, 0.4982, 0.5434], ["N", 0.498, 0.8335, 0.5471], ["N", 0.5002, 0.3397, 0.545], ["N", 0.6785, 0.6704, 0.5434], ["N", 0.8288, 0.9988, 0.5467], ["N", 0.6702, 0.1671, 0.5453], ["N", 0.8297, 0.4952, 0.544], ["N", 0.9989, 0.8315, 0.5462], ["N", 0.008, 0.335, 0.5457], ["Ga", 0.1673, 0.6676, 0.5057], ["Ga", 0.3336, 0.0006, 0.5056], ["Ga", 0.1659, 0.1658, 0.5063], ["Ga", 0.3329, 0.4991, 0.5056], ["Ga", 0.4989, 0.8332, 0.5065], ["Ga", 0.5006, 0.3349, 0.5063], ["Ga", 0.6688, 0.6666, 0.5053], ["Ga", 0.8332, 0.0006, 0.5068], ["Ga", 0.6677, 0.1673, 0.5064], ["Ga", 0.8319, 0.4996, 0.506], ["Ga", 0.9989, 0.8327, 0.5068], ["Ga", 0.0017, 0.3337, 0.5066], ["N", 0.0, 0.5, 0.4934], ["N", 0.1667, 0.8333, 0.4934], ["N", 0.0, 0.0, 0.4934], ["N", 0.1667, 0.3333, 0.4934], ["N", 0.3333, 0.6667, 0.4934], ["N", 0.3333, 0.1667, 0.4934], ["N", 0.5, 0.5, 0.4934], ["N", 0.6667, 0.8333, 0.4934], ["N", 0.5, 0.0, 0.4934], ["N", 0.6667, 0.3333, 0.4934], ["N", 0.8333, 0.6667, 0.4934], ["N", 0.8333, 0.1667, 0.4934], ["Ga", 0.0, 0.5, 0.4545], ["Ga", 0.1667, 0.8333, 0.4545], ["Ga", 0.0, 0.0, 0.4545], ["Ga", 0.1667, 0.3333, 0.4545], ["Ga", 0.3333, 0.6667, 0.4545], ["Ga", 0.3333, 0.1667, 0.4545], ["Ga", 0.5, 0.5, 0.4545], ["Ga", 0.6667, 0.8333, 0.4545], ["Ga", 0.5, 0.0, 0.4545], ["Ga", 0.6667, 0.3333, 0.4545], ["Ga", 0.8333, 0.6667, 0.4545], ["Ga", 0.8333, 0.1667, 0.4545], ["N", 0.1667, 0.6667, 0.4418], ["N", 0.3333, 1.0, 0.4418], ["N", 0.1667, 0.1667, 0.4418], ["N", 0.3333, 0.5, 0.4418], ["N", 0.5, 0.8333, 0.4418], ["N", 0.5, 0.3333, 0.4418], ["N", 0.6667, 0.6667, 0.4418], ["N", 0.8333, 1.0, 0.4418], ["N", 0.6667, 0.1667, 0.4418], ["N", 0.8333, 0.5, 0.4418], ["N", 0.0, 0.8333, 0.4418], ["N", 1.0, 0.3333, 0.4418], ["Ga", 0.1667, 0.6667, 0.4029], ["Ga", 0.3333, 1.0, 0.4029], ["Ga", 0.1667, 0.1667, 0.4029], ["Ga", 0.3333, 0.5, 0.4029], ["Ga", 0.5, 0.8333, 0.4029], ["Ga", 0.5, 0.3333, 0.4029], ["Ga", 0.6667, 0.6667, 0.4029], ["Ga", 0.8333, 1.0, 0.4029], ["Ga", 0.6667, 0.1667, 0.4029], ["Ga", 0.8333, 0.5, 0.4029], ["Ga", 0.0, 0.8333, 0.4029], ["Ga", 1.0, 0.3333, 0.4029], ["N", 0.0, 0.5, 0.3902], ["N", 0.1667, 0.8333, 0.3902], ["N", 0.0, 0.0, 0.3902], ["N", 0.1667, 0.3333, 0.3902], ["N", 0.3333, 0.6667, 0.3902], ["N", 0.3333, 0.1667, 0.3902], ["N", 0.5, 0.5, 0.3902], ["N", 0.6667, 0.8333, 0.3902], ["N", 0.5, 0.0, 0.3902], ["N", 0.6667, 0.3333, 0.3902], ["N", 0.8333, 0.6667, 0.3902], ["N", 0.8333, 0.1667, 0.3902], ["Ga", 0.0, 0.5, 0.3513], ["Ga", 0.1667, 0.8333, 0.3513], ["Ga", 0.0, 0.0, 0.3513], ["Ga", 0.1667, 0.3333, 0.3513], ["Ga", 0.3333, 0.6667, 0.3513], ["Ga", 0.3333, 0.1667, 0.3513], ["Ga", 0.5, 0.5, 0.3513], ["Ga", 0.6667, 0.8333, 0.3513], ["Ga", 0.5, 0.0, 0.3513], ["Ga", 0.6667, 0.3333, 0.3513], ["Ga", 0.8333, 0.6667, 0.3513], ["Ga", 0.8333, 0.1667, 0.3513], ["N", 0.1667, 0.6667, 0.3385], ["N", 0.3333, 1.0, 0.3385], ["N", 0.1667, 0.1667, 0.3385], ["N", 0.3333, 0.5, 0.3385], ["N", 0.5, 0.8333, 0.3385], ["N", 0.5, 0.3333, 0.3385], ["N", 0.6667, 0.6667, 0.3385], ["N", 0.8333, 1.0, 0.3385], ["N", 0.6667, 0.1667, 0.3385], ["N", 0.8333, 0.5, 0.3385], ["N", 0.0, 0.8333, 0.3385], ["N", 1.0, 0.3333, 0.3385], ["H", 0.3333, 1.0, 0.3183], ["H", 0.1667, 0.1667, 0.3183], ["H", 0.3333, 0.5, 0.3183], ["H", 0.5, 0.8333, 0.3183], ["H", 0.6667, 0.6667, 0.3183], ["H", 0.6667, 0.1667, 0.3183], ["H", 0.8333, 0.5, 0.3183], ["H", 0.0, 0.8333, 0.3183], ["H", 1.0, 0.3333, 0.3183], ["Ga", 0.9965, 0.499, 0.9977], ["Ga", 0.1598, 0.8307, 1.0], ["Ga", 0.9971, 0.0005, 0.0012], ["Ga", 0.1624, 0.3311, 0.9988], ["Ga", 0.3328, 0.6644, 0.0059], ["Ga", 0.3313, 0.1652, 0.9993], ["Ga", 0.5069, 0.4934, 0.001], ["Ga", 0.6697, 0.8371, 0.0006], ["Ga", 0.503, 0.0021, 0.0001], ["Ga", 0.6717, 0.3364, 0.9996], ["Ga", 0.8288, 0.6675, 0.0015], ["Ga", 0.8286, 0.1667, 0.9972], ["N", 0.1668, 0.6676, 0.0129], ["N", 0.3296, 0.9956, 0.0113], ["N", 0.1654, 0.1667, 0.0124], ["N", 0.337, 0.4974, 0.0117], ["N", 0.4996, 0.8325, 0.0126], ["N", 0.498, 0.3237, 0.0137], ["N", 0.6637, 0.6684, 0.0137], ["N", 0.8335, 0.0026, 0.0144], ["N", 0.667, 0.166, 0.0137], ["N", 0.8367, 0.5058, 0.013], ["N", 0.9976, 0.8335, 0.0134], ["N", 0.9976, 0.3353, 0.0112], ["Ga", 0.1646, 0.6666, 0.0519], ["Ga", 0.3332, 0.9999, 0.0508], ["Ga", 0.1664, 0.1665, 0.0512], ["Ga", 0.3338, 0.4977, 0.0517], ["Ga", 0.5019, 0.8351, 0.052], ["Ga", 0.5002, 0.331, 0.0518], ["Ga", 0.6667, 0.6676, 0.0519], ["Ga", 0.8337, 0.0014, 0.0519], ["Ga", 0.668, 0.1671, 0.0514], ["Ga", 0.8339, 0.5004, 0.0514], ["Ga", 0.9993, 0.8336, 0.0519], ["Ga", 0.9982, 0.3328, 0.0503], ["N", 0.0, 0.5, 0.0644], ["N", 0.1667, 0.8333, 0.0644], ["N", 0.0, 0.0, 0.0644], ["N", 0.1667, 0.3333, 0.0644], ["N", 0.3333, 0.6667, 0.0644], ["N", 0.3333, 0.1667, 0.0644], ["N", 0.5, 0.5, 0.0644], ["N", 0.6667, 0.8333, 0.0644], ["N", 0.5, 0.0, 0.0644], ["N", 0.6667, 0.3333, 0.0644], ["N", 0.8333, 0.6667, 0.0644], ["N", 0.8333, 0.1667, 0.0644], ["Ga", 0.0, 0.5, 0.1033], ["Ga", 0.1667, 0.8333, 0.1033], ["Ga", 0.0, 0.0, 0.1033], ["Ga", 0.1667, 0.3333, 0.1033], ["Ga", 0.3333, 0.6667, 0.1033], ["Ga", 0.3333, 0.1667, 0.1033], ["Ga", 0.5, 0.5, 0.1033], ["Ga", 0.6667, 0.8333, 0.1033], ["Ga", 0.5, 0.0, 0.1033], ["Ga", 0.6667, 0.3333, 0.1033], ["Ga", 0.8333, 0.6667, 0.1033], ["Ga", 0.8333, 0.1667, 0.1033], ["N", 0.1667, 0.6667, 0.116], ["N", 0.3333, 1.0, 0.116], ["N", 0.1667, 0.1667, 0.116], ["N", 0.3333, 0.5, 0.116], ["N", 0.5, 0.8333, 0.116], ["N", 0.5, 0.3333, 0.116], ["N", 0.6667, 0.6667, 0.116], ["N", 0.8333, 1.0, 0.116], ["N", 0.6667, 0.1667, 0.116], ["N", 0.8333, 0.5, 0.116], ["N", 0.0, 0.8333, 0.116], ["N", 1.0, 0.3333, 0.116], ["Ga", 0.1667, 0.6667, 0.1549], ["Ga", 0.3333, 1.0, 0.1549], ["Ga", 0.1667, 0.1667, 0.1549], ["Ga", 0.3333, 0.5, 0.1549], ["Ga", 0.5, 0.8333, 0.1549], ["Ga", 0.5, 0.3333, 0.1549], ["Ga", 0.6667, 0.6667, 0.1549], ["Ga", 0.8333, 1.0, 0.1549], ["Ga", 0.6667, 0.1667, 0.1549], ["Ga", 0.8333, 0.5, 0.1549], ["Ga", 0.0, 0.8333, 0.1549], ["Ga", 1.0, 0.3333, 0.1549], ["N", 0.0, 0.5, 0.1676], ["N", 0.1667, 0.8333, 0.1676], ["N", 0.0, 0.0, 0.1676], ["N", 0.1667, 0.3333, 0.1676], ["N", 0.3333, 0.6667, 0.1676], ["N", 0.3333, 0.1667, 0.1676], ["N", 0.5, 0.5, 0.1676], ["N", 0.6667, 0.8333, 0.1676], ["N", 0.5, 0.0, 0.1676], ["N", 0.6667, 0.3333, 0.1676], ["N", 0.8333, 0.6667, 0.1676], ["N", 0.8333, 0.1667, 0.1676], ["Ga", 0.0, 0.5, 0.2065], ["Ga", 0.1667, 0.8333, 0.2065], ["Ga", 0.0, 0.0, 0.2065], ["Ga", 0.1667, 0.3333, 0.2065], ["Ga", 0.3333, 0.6667, 0.2065], ["Ga", 0.3333, 0.1667, 0.2065], ["Ga", 0.5, 0.5, 0.2065], ["Ga", 0.6667, 0.8333, 0.2065], ["Ga", 0.5, 0.0, 0.2065], ["Ga", 0.6667, 0.3333, 0.2065], ["Ga", 0.8333, 0.6667, 0.2065], ["Ga", 0.8333, 0.1667, 0.2065], ["N", 0.1667, 0.6667, 0.2193], ["N", 0.3333, 1.0, 0.2193], ["N", 0.1667, 0.1667, 0.2193], ["N", 0.3333, 0.5, 0.2193], ["N", 0.5, 0.8333, 0.2193], ["N", 0.5, 0.3333, 0.2193], ["N", 0.6667, 0.6667, 0.2193], ["N", 0.8333, 1.0, 0.2193], ["N", 0.6667, 0.1667, 0.2193], ["N", 0.8333, 0.5, 0.2193], ["N", 0.0, 0.8333, 0.2193], ["N", 1.0, 0.3333, 0.2193], ["H", 0.3333, 1.0, 0.2395], ["H", 0.1667, 0.1667, 0.2395], ["H", 0.3333, 0.5, 0.2395], ["H", 0.5, 0.8333, 0.2395], ["H", 0.6667, 0.6667, 0.2395], ["H", 0.6667, 0.1667, 0.2395], ["H", 0.8333, 0.5, 0.2395], ["H", 0.0, 0.8333, 0.2395], ["H", 1.0, 0.3333, 0.2395], ["Al", 0.3108, 0.841, 0.7784], ["O", 0.8835, 0.9519, 0.7442], ["O", 0.4335, 0.6078, 0.63], ["B", 0.2023, 0.5844, 0.8117], ["O", 0.3638, 0.8091, 0.6058], ["O", 0.0697, 0.473, 0.8122], ["O", 0.2029, 0.2814, 0.9209], ["B", 0.8014, 0.622, 0.6203], ["B", 0.0341, 0.2932, 0.7489], ["B", 0.165, 0.1529, 0.9112], ["O", 0.6065, 0.3513, 0.8268], ["B", 0.3138, 0.5423, 0.8501], ["O", 0.4562, 0.4286, 0.61], ["B", 0.9755, 0.103, 0.8779], ["O", 0.8976, 0.2601, 0.7515], ["O", 0.6054, 0.2044, 0.9344], ["O", 0.766, 0.3293, 0.9696], ["Al", 0.7713, 0.612, 0.8642], ["B", 0.4903, 0.5224, 0.8747], ["Al", 0.4119, 0.2566, 0.692], ["B", 0.3436, 0.3136, 0.5999], ["O", 0.6266, 0.5983, 0.9319], ["O", 0.8138, 0.6773, 0.9634], ["O", 0.583, 0.2839, 0.6903], ["B", 0.1176, 0.2902, 0.85], ["B", 0.3818, 0.1077, 0.6455], ["O", 0.2429, 0.6622, 0.7888], ["O", 0.2714, 0.1549, 0.8034], ["O", 0.2969, 0.7742, 0.7015], ["O", 0.4473, 0.5914, 0.8588], ["O", 0.9322, 0.1955, 0.6381], ["B", 0.859, 0.0621, 0.648], ["B", 0.7622, 0.1538, 0.7524], ["B", 0.4648, 0.7186, 0.6459], ["B", 0.9718, 0.9625, 0.6198], ["B", 0.5166, 0.6921, 0.7337], ["O", 0.6551, 0.7912, 0.7324], ["O", 0.2992, 0.623, 0.8312], ["O", 0.063, 0.9163, 0.6282], ["B", 0.4933, 0.5489, 0.692], ["O", 0.3645, 0.7008, 0.6639], ["O", 0.7597, 0.0367, 0.6667], ["O", 0.7765, 0.3535, 0.6616], ["B", 0.2475, 0.3606, 0.9434], ["B", 0.508, 0.1993, 0.6042], ["O", 0.1098, 0.0, 0.7398], ["Al", 0.2522, 0.5993, 0.7549], ["B", 0.961, 0.5119, 0.8791], ["B", 0.9107, 0.2634, 0.6184], ["O", 0.8502, 0.9882, 0.8825], ["O", 0.4276, 0.4159, 0.6841], ["O", 0.8854, 0.5623, 0.6307], ["O", 0.1494, 0.2346, 0.8286], ["Al", 0.9514, 0.8204, 0.9438], ["O", 0.4564, 0.1506, 0.781], ["B", 0.8349, 0.9833, 0.9624], ["B", 0.2465, 0.6745, 0.6072], ["O", 0.0077, 0.503, 0.855], ["B", 0.0518, 0.6714, 0.9522], ["O", 0.7825, 0.434, 0.9274], ["O", 0.4863, 0.9528, 0.7746], ["O", 0.3174, 0.1734, 0.9634], ["O", 0.365, 0.1983, 0.594], ["O", 0.7618, 0.7486, 0.8764], ["O", 0.9734, 0.551, 0.5876], ["B", 0.487, 0.5189, 0.9258], ["B", 0.2736, 0.835, 0.7232], ["B", 0.6789, 0.5816, 0.9551], ["O", 0.986, 0.6678, 0.9284], ["O", 0.2029, 0.0642, 0.9228], ["O", 0.4713, 0.0468, 0.5939], ["O", 0.2415, 0.581, 0.5895], ["O", 0.137, 0.6492, 0.6234], ["B", 0.5211, 0.3756, 0.8418], ["O", 0.2477, 0.9368, 0.7936], ["B", 0.476, 0.564, 0.6092], ["O", 0.8071, 0.5769, 0.8329], ["O", 0.9572, 0.9634, 0.9641], ["O", 0.5795, 0.4767, 0.863], ["B", 0.3974, 0.7976, 0.6837], ["O", 0.3815, 0.3132, 0.8403], ["B", 0.3267, 0.078, 0.7927], ["O", 0.5468, 0.0159, 0.9654], ["O", 0.8943, 0.8588, 0.9154], ["O", 0.2071, 0.4205, 0.8593], ["B", 0.6258, 0.9297, 0.6656], ["B", 0.5368, 0.092, 0.7732], ["B", 0.0214, 0.0532, 0.7436], ["O", 0.3259, 0.1272, 0.6663], ["O", 0.5267, 0.6336, 0.5856], ["O", 0.6015, 0.4746, 0.972], ["O", 0.629, 0.3031, 0.5933], ["O", 0.0956, 0.8043, 0.9635], ["O", 0.4312, 0.6756, 0.7541], ["O", 0.8606, 0.2197, 0.5943], ["B", 0.7222, 0.3205, 0.9439], ["B", 0.8363, 0.8631, 0.8921], ["O", 0.238, 0.7556, 0.7462], ["B", 0.7509, 0.4404, 0.8265], ["O", 0.8686, 0.5624, 0.8848], ["O", 0.4523, 0.4905, 0.8999], ["O", 0.3746, 0.0226, 0.9392], ["O", 0.1615, 0.342, 0.9635], ["B", 0.9674, 0.4518, 0.8299], ["O", 0.2866, 0.9615, 0.7223], ["O", 0.9945, 0.4847, 0.9032], ["O", 0.4999, 0.1946, 0.632], ["O", 0.3032, 0.967, 0.6312], ["O", 0.0543, 0.5646, 0.9635], ["O", 0.9441, 0.4043, 0.6267], ["O", 0.8317, 0.3817, 0.8217], ["O", 0.5308, 0.9118, 0.6849], ["O", 0.7281, 0.524, 0.6773], ["O", 0.4537, 0.5958, 0.7133], ["O", 0.3859, 0.473, 0.9448], ["B", 0.9051, 0.5304, 0.9153], ["O", 0.0742, 0.1938, 0.7463], ["O", 0.8147, 0.6668, 0.5954], ["O", 0.6698, 0.1839, 0.7646], ["O", 0.708, 0.8645, 0.965], ["O", 0.6053, 0.6483, 0.6764], ["O", 0.8611, 0.1158, 0.9644], ["O", 0.7177, 0.6379, 0.6377], ["O", 0.1343, 0.4305, 0.7492], ["B", 0.2376, 0.0542, 0.7278], ["B", 0.5123, 0.0806, 0.9467], ["B", 0.1734, 0.9206, 0.6178], ["O", 0.5862, 0.8441, 0.6435], ["O", 0.9902, 0.2099, 0.862], ["B", 0.6836, 0.602, 0.6642], ["B", 0.0049, 0.5549, 0.6132], ["B", 0.3563, 0.9298, 0.6059], ["B", 0.6888, 0.3843, 0.6776], ["B", 0.2693, 0.2322, 0.8233], ["O", 0.8915, 0.9644, 0.6402], ["O", 0.2253, 0.3092, 0.5921], ["O", 0.3153, 0.1861, 0.7201], ["O", 0.9667, 0.9987, 0.5947], ["B", 0.3005, 0.09, 0.9422], ["O", 0.0962, 0.1103, 0.8877], ["B", 0.8553, 0.4323, 0.6423], ["O", 0.2061, 0.8917, 0.5929], ["O", 0.7129, 0.0251, 0.7408], ["B", 0.7506, 0.9253, 0.7396]]}, "definitions": "The barrier for holes is the channel's valence edge less the insulator's, and that for electrons is the insulator's conduction edge less the channel's. By our own rule, the glass's valence edge passes over one filled level for every 20 anions, which in oxides usually puts it 0.2 to 0.7 eV under the highest, and with nitrogen can put it further. Its conduction edge passes over up to as many empty levels that are spread over fewer than ten atoms.", "run_times": ["r²SCAN and HSE06 on the channel's crystal (4 atoms): 11 s on 16 vCPUs (Intel Xeon).", "melt, quench and vibrations of the glass with PET-MAD, 6 runs (130 atoms): 1,109 to 1,446 s each on 4 vCPUs (Intel Xeon).", "r²SCAN relaxation of the glass in the DFT code, 6 runs (130 atoms): 233 to 2,054 s each on 16 vCPUs (AMD EPYC, Intel Xeon).", "levels of the glass in the DFT code, once with HSE06 and twice with dielectric-dependent PBE0, 6 runs (130 atoms): 219 to 491 s each on 16 vCPUs (AMD EPYC, Intel Xeon).", "melt and quench of the insulator on the channel with PET-MAD, 10 runs (312 atoms): 890 to 2,368 s each on 16 vCPUs (AMD EPYC, Intel Xeon).", "r²SCAN relaxation of the stack in the DFT code, 10 runs (402 atoms): 534 to 1,299 s each on 16 vCPUs (AMD EPYC, Intel Xeon)."]}